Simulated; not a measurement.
{"formula": "AuMo6Te6", "space_group": "C2", "property": "one free layer's structure and bands, and the energy to peel it off the crystal", "method": {"name": "r²SCAN+rVV10", "program": "dft", "known_error": "In our tests its exfoliation energies lay within the wide scatter of measurements for three crystals and 35% under the one measurement for a fourth, and of gapless layers only graphene has been compared, whose work function it put 0.3 eV too low."}, "notes": ["The layer's values leave out spin–orbit coupling.", "The shortest contact between the crystal's layers is Te–Te.", "The layer was relaxed with about 14 Å of vacuum between its images, keeping its symmetry, and wasn't tested for distortions or unstable vibrations. Its cell is converged to about 0.3% by its stress, with any steps made between relaxations in fixed cells.", "The space group and the ground state are the bulk crystal's, as are the sizes of the errors in the later notes, though their warnings about the method hold for the layer too."], "structure": {"free_layer": {"layer_group_in_its_standard_setting": "c222", "cell": {"a": 4.595, "b": 9.105, "gamma": 104.62}, "columns": ["element", "x", "y", "height_Å"], "atoms": [["Au", 0.5, 0.0, 0.0], ["Mo", 0.0, 0.5, -1.512], ["Mo", 0.4251, 0.3484, -0.749], ["Mo", 0.5749, 0.6516, -0.749], ["Mo", 0.0767, 0.6516, 0.749], ["Mo", 0.9233, 0.3484, 0.749], ["Mo", 0.5, 0.5, 1.512], ["Te", 0.5, 0.5, -3.208], ["Te", 0.1325, 0.813, -1.791], ["Te", 0.8675, 0.187, -1.791], ["Te", 0.3196, 0.187, 1.791], ["Te", 0.6804, 0.813, 1.791], ["Te", 0.0, 0.5, 3.208]], "relaxed_in": "r²SCAN+rVV10"}, "bulk_crystal": {"cell": {"a": 17.66, "b": 4.596, "c": 9.536, "beta": 122.38}, "sites": [["Au", "2a", 0, 0, 0], ["Mo", "4c", 0.1474, 0.2251, 0.9108], ["Mo", "4c", 0.194, 0.7261, 0.812], ["Mo", "4c", 0.2033, 0.7273, 0.0966], ["Te", "4c", 0.0302, 0.7018, 0.786], ["Te", "4c", 0.1308, 0.2253, 0.6019], ["Te", "4c", 0.1612, 0.2499, 0.2283]], "relaxed_in": "r²SCAN+rVV10", "starting_structure": "a guess, made by putting other elements into another crystal's structure, and relaxing or resizing it with learned potentials"}}, "values": {"exfoliation_energy_meV_per_Å2": 21.8, "exfoliation_energy_meV_per_atom": 68, "layer_band_gap_eV": 0.0, "layer_states_at_fermi_level_per_eV_per_atom": 0.43, "layer_work_function_eV": 5.03, "layer_magnetic_order": "none", "layer_thickness_between_outermost_nuclei_Å": 6.42, "layer_strain_when_freed_percent": {"least": -0.2, "greatest": 0.0}, "layer_spacing_in_the_crystal_Å": 8.05, "shortest_contact_between_layers_Å": 3.88}, "ground_state": {"method": "r²SCAN+rVV10", "program": "dft", "energy_above_hull_meV_per_atom": 20, "magnetic_order": "none"}, "run_times": {"this_property": ["r²SCAN+rVV10 single point, 12 runs (13 atoms): from 26 s (72 k-points, cell with vacuum) to 93 s (648 k-points) on 16 vCPUs (AMD EPYC), summing to 14 min.", "r²SCAN+rVV10 relaxation in a fixed cell, 4 runs (13 atoms, 72 k-points, cell with vacuum): from 44 s to 74 s (both of those: 6 steps) on 16 vCPUs (AMD EPYC), summing to 3.6 min.", "r²SCAN+rVV10 single point with band energies (13 atoms, 72 k-points, bands at 84 k-points, cell with vacuum): 52 s on 16 vCPUs (AMD EPYC).", "Together these used 4.9 vCPU-hours."]}}